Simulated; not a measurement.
{"formula": "BaLaCo4P4", "space_group": "P4/mmm", "property": "orbital make-up of the electronic states", "method": {"name": "r²SCAN, with Löwdin's projections of the states", "program": "our DFT code", "known_error": "In our tests on 61 crystals, our DFT code and VASP agreed within 0.05 eV on a centre and 1 point on a share nine times in ten, but another choice of orbitals often changes a share by 10 to 60% of itself, and typically moves a centre by 0.1 eV, or by 0.3 for an early metal's d and 0.7 for a metal's p."}, "notes": ["Our DFT code projects the states on free atoms' orbitals, made orthogonal by Löwdin's method, and our own script averages over energy, so counts and shares are approximate.", "A shell's centre is the mean energy of the middle 80% of its filled states, over all its element's atoms, and its marks are the means around their 10% and 90% points. Its count includes its share of the bonds, so a formally empty shell has one too.", "Energies are from the Fermi level, and states are counted down to −12 eV, or −17 for Ba 5p, La 5d and P 3p. A shell may have gaps between its marks, so its centre is a mean and needn't be a level. Weight in a distant band can pull a mark far out, and the centre too.", "Densities of states are of both spins, and are converged to about 5%, except beside narrow peaks and in dips. Those at the Fermi level are averaged over about 0.1 eV, so beside a steep edge they take in its tail.", "The rest of the states lies in shells that aren't named, such as most elements' outer s, or in no orbital, as between the atoms. Most metals' empty p shells aren't projected on, so their neighbours' counts and shares take in part of that weight.", "The empty d shell of Ba is projected on for the shares, and not for the counts.", "The d shells of Ba and La are wide enough to take in part of the neighbours' states, so their weight in the filled states and at the Fermi level can be too high.", "The f shell of La is empty in the free atom, so its count is mixed in from other states, and its weight in the filled states and at the Fermi level depends much on the projection.", "These states are calculated without spin–orbit coupling, which would split Ba 5p.", "The remaining notes are on the crystal's structure and ground state.", "r²SCAN puts the magnetic metals Cr, Fe and Co too low in energy beside many of their compounds, so one that has been made can seem unstable, most of all where that element is among its competing phases.", "r²SCAN can give a metal moments that are too large, or that the real one lacks, and can choose the wrong order."], "caution": "The crystal's structure or ground state is in some doubt; see the notes after the results.", "structure": {"cell": {"a": 3.805, "c": 11.701}, "sites": [["Ba", "1a", 0, 0, 0], ["La", "1d", 0.5, 0.5, 0.5], ["Co", "4i", 0, 0.5, 0.2637], ["P", "2g", 0, 0, 0.3576], ["P", "2h", 0.5, 0.5, 0.1693]], "relaxed_in": "r²SCAN", "starting_structure": "a calculated one, made by putting other elements into a structure from the Materials Project or the Crystallography Open Database and relaxing it with the learned potential PET-OMat"}, "values": {"filled_shells": {"Ba 5p": {"electrons_per_atom": 6.0, "centre_eV": -13.86, "lower_mark_eV": -14.5, "upper_mark_eV": -12.6}, "La 5d": {"electrons_per_atom": 2.2, "centre_eV": null, "lower_mark_eV": null, "upper_mark_eV": -0.3}, "La 4f": {"electrons_per_atom": 0.2, "centre_eV": -2.01, "lower_mark_eV": -5.8, "upper_mark_eV": -0.3}, "Co 3d": {"electrons_per_atom": 8.0, "centre_eV": -2.29, "lower_mark_eV": -4.6, "upper_mark_eV": -0.7}, "P 3p": {"electrons_per_atom": 3.9, "centre_eV": -4.33, "lower_mark_eV": -6.0, "upper_mark_eV": -1.7}}, "states_at_the_fermi_level_per_eV_per_atom": 0.46, "mean_states_per_eV_per_atom_in_ranges_from_the_fermi_level": {"−1.5 to 0 eV": 0.88, "−0.3 to 0 eV": 0.53, "0 to 0.3 eV": 0.58, "0 to 1.5 eV": 0.61}, "shares_at_the_fermi_level_percent": {"Co 3d": 49, "P 3p": 23, "La 5d": 10, "Ba 5d": 6, "La 4f": 2, "the rest": 9}, "states_at_the_fermi_level_per_eV_per_atom_of_its_element": {"Ba 5d": 0.29, "La 5d": 0.47, "La 4f": 0.094, "Co 3d": 0.57, "P 3p": 0.27}}, "ground_state": {"method": "r²SCAN", "program": "our DFT code", "energy_above_hull_meV_per_atom": 6, "magnetic_order": "antiferromagnetic", "kind_of_order_is_decided_in_this_method": false}, "notes_on_the_results": {"notes": ["Part of La 5d lies far down, among the s bands, which pull its lower mark down to −9.3 eV, and can pull its centre too, which comes out at −3.04 eV, so neither is given as a value.", "Within 1.5 eV of the Fermi level the density of states, per eV and atom and averaged over about 0.1 eV, is highest (1.44) at the lower end of that range. Within 1.5 eV of the Fermi level it is lowest (0.39) at +0.60 eV.", "The remaining notes are on the crystal's structure and ground state.", "The magnetic order is undecided, since the lowest states are too close to rank with confidence."]}, "run_times": {"this_property": ["Our DFT code, r²SCAN single point with density of states, 2 runs (20 atoms, 243 k-points, 867-point k-mesh for the density of states, spin-polarised): 50 to 55 s each on 16 vCPUs (AMD EPYC).", "Of these, the runs added for the analysis of the shells (methods run: r²SCAN) used 15 vCPU-minutes.", "Of these, the runs added for the analysis of the Fermi level (methods run: r²SCAN) used 13 vCPU-minutes.", "A calculation may also rest on runs that weren't added for it."]}}